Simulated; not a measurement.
{"formula": "Y2BiSe", "space_group": "R-3m", "property": "plasma frequency and Fermi velocity", "method": {"name": "r²SCAN+rVV10", "program": "The DFT code and BoltzTraP2 26.3.1", "known_error": "In our tests on 28 metals, its plasma frequencies missed the measured ones by 13% in the median and were mostly too high, most of all in the magnets Fe and FeSn, at 1.7 and 2.6 times the measured."}, "notes": ["BoltzTraP2 interpolated the bands from 213 irreducible k-points. The sums over the Fermi surface are at 300 K, without spin–orbit coupling. The plasma frequency is Drude's, unscreened. All electrons are taken to have one mean free path λ, which isn't calculated. Correlations that make electrons heavier are left out."], "values": {"plasma_frequency_eV": 3.93, "rms_fermi_velocity_1e5_m_per_s": 6.19, "resistivity_times_mean_free_path_1e-16_ohm_m2": 20.5, "lowest_plasma_frequency_eV": 3.65, "highest_plasma_frequency_eV": 4.06, "resistivity_times_mean_free_path_along_best_axis_1e-16_ohm_m2": 19.4, "resistivity_times_mean_free_path_along_worst_axis_1e-16_ohm_m2": 23.0}, "structure": {"cell": {"a": 4.253, "c": 20.88}, "sites": [["Y", "6c", 0, 0, 0.2437], ["Bi", "3a", 0, 0, 0], ["Se", "3b", 0, 0, 0.5]], "relaxed_in": "r²SCAN+rVV10", "starting_structure": "a calculated one from the Alexandria database"}, "ground_state": {"method": "r²SCAN+rVV10", "program": "dft", "energy_above_hull_meV_per_atom": 25, "magnetic_order": "none"}, "notes_on_the_results": {"notes": ["The plasma frequency is 4.06 eV in the ab plane and 3.65 along c, with a root mean square of 3.93. On their own k-mesh, these sums have 0.42 states per eV and atom at the Fermi level.", "The resistivity times λ is 19.4 × 10⁻¹⁶ Ω m² in the ab plane and 23.0 along c, with a harmonic mean of 20.5."]}, "run_times": {"this_property": ["r²SCAN+rVV10 single point with band energies, 2 runs (4 atoms, 500 k-points): 10 s (bands at 98 k-points) and 10 s (bands at 213 k-points) on 4 vCPUs (AMD EPYC).", "r²SCAN+rVV10 single point with band energies (4 atoms, 500 k-points, bands at 320 k-points): 7 s on 16 vCPUs (AMD EPYC).", "BoltzTraP2, band interpolation and Boltzmann transport, 2 runs (4 atoms, 3 bands): 5 s (98 irreducible k-points) and 5 s (213 irreducible k-points) on 4 vCPUs (AMD EPYC).", "Together these used 3.9 vCPU-minutes."]}}